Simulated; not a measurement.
{"formula": "Ag2GaBO4", "space_group": "I-4", "property": "lattice thermal conductivity", "of": {"temperature_K": 600}, "method": {"name": "the phonons' Boltzmann equation with three-phonon, four-phonon and isotope scattering, and wave-like tunnelling between branches, on forces from r²SCAN", "program": "The DFT code, phono3py 4.13 and FourPhonon 1.3, with our own scripts for the force constants", "known_error": "In our tests near 300 K, some in PBEsol, crystals that were too anharmonic for this method or had imaginary modes came out at 0.3 to 4 times the measured value."}, "notes": ["The crystal is taken as perfectly ordered, and any mixing of its elements on one kind of site, as in a solid solution, would usually lower the conductivity, and greatly if their masses differ widely.", "An element's sites are numbered in the order in which the structure lists them.", "Wavevectors q are in the reciprocal axes of the conventional cell.", "The remaining notes are on the crystal's structure and ground state.", "r²SCAN puts Cu's and Ag's filled d levels too high, so such a compound's gap is typically 0.8 to 1.5 eV too narrow, and can close."], "caution": "Some of these results are doubtful; see the notes after them.", "values": {"conductivity_W_per_m_K": null}, "structure": {"cell": {"a": 4.894, "c": 7.507}, "sites": [["Ag", "2a", 0, 0, 0], ["Ag", "2c", 0, 0.5, 0.25], ["Ga", "2b", 0, 0, 0.5], ["B", "2d", 0, 0.5, 0.75], ["O", "8g", 0.1277, 0.2842, 0.6385]], "relaxed_in": "r²SCAN", "starting_structure": "a calculated one from the Alexandria database"}, "ground_state": {"method": "r²SCAN", "program": "dft", "energy_above_hull_meV_per_atom": 77, "magnetic_order": "none"}, "notes_on_the_results": {"notes": ["The conductivity isn't settled, since at 600 K the calculated widths of its phonons are on average 11.4% of their frequencies, and we trust this perturbation theory only up to 8%. The fitted force constants give no imaginary phonon.", "The solution itself came to 0.93 W/(m K), as a mean over directions. That and the figures below may be far off, and count as no values. In our tests, crystals that were too anharmonic mostly came out at 0.4 to 0.9 times their measured conductivities, but CuI at 4 times. The force constants were fitted to the forces in 178 randomly displaced supercells, with Born charges found by perturbation theory with r²SCAN.", "By direction, the solution came to 1.01 W/(m K) in the plane of a and b, and 0.77 along c.", "The heat capacity is 3.32 MJ/(m³ K). In displacements as large as classical thermal motion's, the cubic forces are 23% of the harmonic ones. The strongest bonds set that figure, which says little of a loosely held atom. Over all the modes, most of which carry little heat, the phonons' widths are on average 11.4% of their frequencies. Four-phonon collisions make 41% of the scattering of those that carry the heat.", "Half of the heat is carried by phonons below 65 cm⁻¹, and nine tenths below 304, in a spectrum that reaches 952 and whose widest gap runs from 705 to 832. Half is carried by free paths of over 0.92 nm, in modes that hold 3.9% of the heat capacity. Half is carried by phonons that are faster than 1.8 km/s, and half by those that live longer than 0.62 ps. These medians follow whichever modes still carry the heat, so more scattering can raise them.", "By frequency, in steps of 50 cm⁻¹ from zero, the shares of the heat are 38, 23, 8, 18, 3, 0, 3 and 3%, with 4% above 400. By branch, counted from the lowest at each wavevector, the first 6 carry 21, 20, 10, 2, 4 and 4%, and the other 18 together 38%.", "These are the 8 modes with the largest shares of the heat on this mesh of 1,134 wavevectors, each with its number of equivalent wavevectors, its frequency, speed and lifetime, and their joint share: branch 1 at q = (1/9, 0, 1/7), ×8, 19 cm⁻¹, 1.9 km/s, 5.5 ps, 2.4%; branch 2 at q = (1/9, 0, 0), ×4, 18 cm⁻¹, 2.3 km/s, 4.9 ps, 2.0%; branch 3 at q = (1/9, 0, 0), ×4, 43 cm⁻¹, 5.3 km/s, 0.92 ps, 2.0%; branch 1 at q = (1/9, 0, 0), ×4, 11 cm⁻¹, 1.9 km/s, 6.2 ps, 1.9%; branch 2 at q = (1/9, 1/9, 0), ×4, 27 cm⁻¹, 2.4 km/s, 3.9 ps, 1.4%; branch 2 at q = (1/9, 0, 1/7), ×8, 21 cm⁻¹, 2.1 km/s, 2.6 ps, 1.4%; branch 3 at q = (0, 0, 1/7), ×2, 31 cm⁻¹, 4.6 km/s, 2.2 ps, 1.4%; branch 2 at q = (1/9, 1/9, 1/7), ×8, 30 cm⁻¹, 2.4 km/s, 2.0 ps, 1.3%. The modes nearest Γ also stand for the longer waves that the mesh misses, so their shares, and those of the lowest frequencies, depend on the mesh. The four-phonon rates are sampled at random, so the lifetime and share of a mode that is scattered mostly that way can be far off.", "It would be 56% higher without four-phonon scattering, the same with one isotope of each element, and the same by relaxation times, which treat every collision as resisting the flow. Tunnelling between modes gives 56% of it, or 0.52 W/(m K), which is left out of the shares of the heat above. Our own correction for the longest sound waves, which phono3py's mesh samples poorly, gives 3% of the conductivity. In grains of 100 nm, whose walls scatter every phonon, it is 0.92 W/(m K), or 99% as much. That includes 0.52 W/(m K) of tunnelling, which was calculated again with the walls' scattering added to the modes' widths. Of the heat in those grains, tunnelling aside, half is carried below 69 cm⁻¹ and nine tenths below 308, and the lowest three branches carry 50%. With tunnelling, the conductivity within such a grain is 1.00 W/(m K) along a, 1.00 along b and 0.76 along c. Tunnelling isn't calculated again for the mean values without four-phonon scattering and with one isotope of each element, but is held at 0.52 W/(m K).", "By the fitted force constants, the lowest optical mode at Γ is 65 cm⁻¹, moving the atoms mostly perpendicular to c, with 84% of its kinetic energy on Ag (47% on Ag2 and 38% on Ag1) and 13% on O; and the lowest mode of the waves that double the cell, at q = (1/2, 0, 1/2), is 44 cm⁻¹, with 66% of its kinetic energy on Ag (34% on Ag1 and 32% on Ag2), 19% on O and 13% on Ga. A mode can be low because its atoms are heavy, so these shares needn't show which atom is held most loosely.", "At 600 K its phonons are strongly damped. Heat then also shifts their frequencies, which is left out, and can change the value by a third or more.", "A separate calculation of its harmonic spectrum, by frozen waves, found no imaginary mode at its own wavevectors."]}, "run_times": {"this_property": ["Drawing of randomly displaced supercells: 2 s on 4 vCPUs (Intel Xeon).", "r²SCAN single point, 148 runs: from 6 s (24 atoms, 24 k-points) to 1.8 min (40 atoms, 45 k-points) on 4 vCPUs, summing to 47 min.", "r²SCAN single point, 34 runs (40 atoms, 16 k-points): 6 to 15 s each on 16 vCPUs, summing to 5.7 min.", "r²SCAN DFPT permittivity and Born charges with their ground state (8 atoms, 245 k-points, further k-points of its own for the field's response): 79 s on 4 vCPUs (Intel Xeon Platinum 8488C).", "phono3py and FourPhonon, phonon Boltzmann transport with three-phonon scattering and randomly sampled four-phonon processes, after a fit of force constants to given forces (8 atoms, 1,134 three-phonon q-points): 2.5 min on 16 vCPUs (AMD EPYC).", "Together these used 5.4 vCPU-hours."]}}